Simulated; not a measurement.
{"formula": "SrCr2SnO6", "space_group": "R3", "property": "Bader charges", "method": {"name": "r²SCAN+U (U = 1 eV on Cr), with Bader's analysis of the density", "program": "our DFT code", "known_error": "In our tests on over 100 crystals, our DFT code's and VASP's mean charges of an element differed by 0.01 e in the median, and by about 0.3 e at most, in perchlorates, where our DFT code's match a calculation with all the electrons."}, "notes": ["A Bader charge is not an oxidation state: in a salt it's usually smaller, and in an alloy it also counts how the atoms share the space.", "Our own script averages the atoms' charges, and gives any maximum of the density on a bond between two like atoms of a non-metal or metalloid to those atoms.", "The values leave out spin–orbit coupling.", "The remaining notes are on the crystal's structure and ground state.", "In our tests on oxides, the gap in r²SCAN with a U missed measured ones by 0.5 eV on average, and was about as often too wide as too narrow.", "r²SCAN+U can choose the wrong magnetic order, or give one to a crystal that really has none."], "values": {"mean_charges_e": {"Sr": 1.61, "Cr": 1.87, "Sn": 2.47, "O": -1.3}, "mean_basin_volumes_Å3": {"Sr": 14.9, "Cr": 7.9, "Sn": 11.0, "O": 12.2}}, "structure": {"cell": {"a": 5.349, "c": 13.913}, "sites": [["Sr", "3a", 0, 0, 0], ["Cr", "3a", 0, 0, 0.2347], ["Cr", "3a", 0, 0, 0.7384], ["Sn", "3a", 0, 0, 0.5318], ["O", "9b", 0.0336, 0.3331, 0.8151], ["O", "9b", 0.1134, 0.7613, 0.3072]], "relaxed_in": "r²SCAN+U (U = 1 eV on Cr)", "starting_structure": "a calculated one from the Alexandria database"}, "ground_state": {"method": "r²SCAN+U", "program": "our DFT code", "energy_above_hull_meV_per_atom": 97, "magnetic_order": "antiferromagnetic"}, "run_times": {"this_property": ["Our DFT code, r²SCAN+U single point with Bader charges (20 atoms, 196 k-points, spin-polarised): 22 s on 16 vCPUs (AMD EPYC)."]}}